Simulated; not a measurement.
{"formula": "IrPd2Pt6", "space_group": "C2/m", "property": "a calculation that gave no result", "of": {"calculation": "a Mössbauer calculation", "settings": {"element": "Ir"}}, "method": {"name": "a Mössbauer calculation, for the crystal as relaxed in r²SCAN", "program": "dft"}, "caution": "The crystal's structure or ground state is in some doubt; see the notes after the results.", "structure": {"cell": {"a": 14.382, "b": 2.77, "c": 8.333, "beta": 125.18}, "sites": [["Ir", "2a", 0, 0, 0], ["Pd", "4i", 0.3341, 0, 0.9997], ["Pt", "4i", 0.0014, 0, 0.6698], ["Pt", "4i", 0.3331, 0, 0.3323], ["Pt", "4i", 0.336, 0, 0.6727]], "relaxed_in": "r²SCAN", "starting_structure": "a calculated one from the Alexandria database"}, "ground_state": {"method": "r²SCAN", "program": "dft", "energy_above_hull_meV_per_atom": 56, "magnetic_order": "ferromagnetic", "kind_of_order_is_decided_in_this_method": false}, "notes_on_the_results": {"notes": ["The electrons settled in another state when they were calculated again.", "The remaining notes are on the crystal's structure and ground state.", "The magnetic order is undecided, since the lowest states are too close to rank with confidence. DFT often gives a metal weak moments that the real one lacks, so this one's may not be real.", "The moments vanish in a run with spin–orbit coupling, so the magnetic order that is given may exist only without it."]}, "run_times": {"this_calculation": ["r²SCAN single point with electric field gradients, 2 runs (9 atoms, 1,536 k-points, spin-polarised, 800 eV cutoff): 3.7 to 5.0 min each on 16 vCPUs (AMD EPYC)."]}}